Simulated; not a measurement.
{"material": "amorphous Al₀.₈Sc₀.₂O₁.₅ on InP", "family": "amorphous insulators on silicon, germanium and other cubic channels", "design": {"channel": "InP", "host": "Al", "guest": "Sc", "share": 0.2, "nitrogen": 0}, "what": "one cell of amorphous Al₀.₈Sc₀.₂O₁.₅", "formula": "Al40Sc10O75", "method": "Quenched from the melt with the learned potential PET-MAD, which also gave the vibrations, and relaxed with its cell in r²SCAN (our DFT code). The gap with vibrations is from one snapshot, so its difference from the gap at rest is noisy. A gap is at Γ. It passes over one filled level for every 20 anions, and up to as many empty ones that are spread over fewer than ten atoms. Our DFT code is version 0.2.0, and VASP is version 6.6.1, in our patched build r10. PET-MAD gives forces in two ways, as the gradient of its energy and by a quicker direct prediction, which needn't agree with it. This cell was quenched with the gradient, and the glasses in the method's own check against measurements with the direct forces. The optical permittivity is from r²SCAN in VASP.", "check_against_measurements": {"summary": "This method failed its check, against internal photoemission from one group on 12 channels and photoemission from seven groups on silicon. Between channels, a change in the insulator's conduction edge over the channel's valence edge was 0.68 eV off (root mean square), where 0.5 was allowed and predicting no change gives 0.70. A change of insulator was 0.69 eV off for electrons, against 0.64, and 0.87 for holes, against 0.92. Without silica, both were about twice as far off as predicting no change. Against internal photoemission, the conduction edges of insulators other than silica lay 0.5 eV too low on silicon, on average, and 0.5 eV too high on germanium. Barriers for holes were 0.7 eV too high on average, and Al₂O₃'s and HfO₂'s on silicon 0.9 to 2.3 eV too high. Nine of the alloy channels weren't compared, SiGe among them. The channel's gap, which the barrier for electrons subtracts, is unchecked, as are the density, the permittivity and the bonds.", "properties": {}}, "caveats": ["By our own rule, a cell is partly crystallised if its cations' strongest Bragg peak is over half a perfect crystal's. Glassy ones have 0.15 to 0.4 of it, and some lie between.", "The hybrid's gaps of these glasses can miss those of real films by about 2 eV either way. Silica's is 9.9 eV against a measured 8.9 (Afanas'ev and Stesmans, 2000)."], "quench_ps": 13.8, "partly_crystallised": false, "density_g_cm3": 3.052, "optical_permittivity_zz": 2.931, "gap_ev": {"r2scan": 4.641, "hse06": 5.749, "dielectric_dependent_pbe0": 7.392, "dielectric_dependent_pbe0_with_vibrations": 6.908}, "cations": {"Al": {"anions_around": 4.325, "median_bond_angstrom": 1.784}, "Sc": {"anions_around": 6.1, "median_bond_angstrom": 2.136}}, "largest_force_left_ev_angstrom": 0.017, "structure_from_learned_potential": {"lattice_angstrom": [[11.417, 0.0, 0.0], [0.0, 11.417, 0.0], [0.0, 0.0, 11.417]], "sites_fractional": [["O", 0.6616, 0.0552, 0.0331], ["O", 0.9748, 0.0596, 0.307], ["O", 0.4484, 0.9834, 0.6331], ["O", 0.7839, 0.9347, 0.3794], ["Al", 0.602, 0.0259, 0.6797], ["Sc", 0.0216, 0.6766, 0.2951], ["Al", 0.5118, 0.8248, 0.3024], ["Al", 0.7037, 0.4712, 0.0207], ["O", 0.4477, 0.7115, 0.1905], ["O", 0.0544, 0.7704, 0.1362], ["Al", 0.5861, 0.4061, 0.7708], ["Sc", 0.7139, 0.2047, 0.9323], ["Sc", 0.7007, 0.5973, 0.2876], ["O", 0.7732, 0.3705, 0.5705], ["O", 0.9457, 0.5684, 0.5557], ["O", 0.8134, 0.536, 0.9426], ["O", 0.4472, 0.7338, 0.5976], ["Al", 0.3021, 0.7481, 0.2501], ["Al", 0.1499, 0.812, 0.4762], ["Al", 0.1583, 0.2849, 0.9448], ["O", 0.1907, 0.6826, 0.5588], ["Al", 0.4567, 0.369, 0.9522], ["Al", 0.9862, 0.1536, 0.5652], ["Al", 0.2255, 0.4952, 0.2961], ["O", 0.5658, 0.4835, 0.6429], ["Al", 0.6759, 0.4037, 0.4565], ["Al", 0.4136, 0.9005, 0.0791], ["Al", 0.3316, 0.6353, 0.6063], ["O", 0.2559, 0.9128, 0.5247], ["O", 0.7456, 0.4123, 0.3179], ["O", 0.541, 0.3247, 0.447], ["O", 0.7705, 0.5896, 0.6919], ["O", 0.9562, 0.3104, 0.2414], ["Al", 0.0182, 0.1126, 0.0169], ["O", 0.1917, 0.37, 0.2126], ["Sc", 0.7985, 0.6981, 0.8287], ["O", 0.0606, 0.9793, 0.0756], ["O", 0.4261, 0.4432, 0.09], ["Al", 0.3431, 0.3421, 0.1739], ["Sc", 0.6134, 0.645, 0.6236], ["O", 0.981, 0.9521, 0.8585], ["O", 0.3579, 0.7969, 0.8373], ["O", 0.1135, 0.5441, 0.3834], ["Al", 0.4584, 0.458, 0.4324], ["Al", 0.8882, 0.7173, 0.5664], ["Al", 0.6965, 0.8736, 0.4918], ["Al", 0.0475, 0.3808, 0.1377], ["O", 0.2274, 0.0385, 0.7357], ["Al", 0.0986, 0.5549, 0.534], ["O", 0.4019, 0.1042, 0.4245], ["O", 0.1422, 0.4294, 0.6046], ["O", 0.7033, 0.3048, 0.7789], ["O", 0.2187, 0.0404, 0.2557], ["O", 0.5568, 0.9969, 0.8239], ["O", 0.4381, 0.3613, 0.7998], ["O", 0.9578, 0.6904, 0.9247], ["O", 0.9984, 0.7728, 0.4666], ["O", 0.3589, 0.238, 0.5997], ["Al", 0.0803, 0.0415, 0.7825], ["O", 0.1621, 0.8083, 0.3185], ["Al", 0.4849, 0.1994, 0.5193], ["Al", 0.4118, 0.1609, 0.0332], ["Al", 0.2974, 0.6503, 0.8729], ["O", 0.6333, 0.5624, 0.1276], ["O", 0.0262, 0.5398, 0.1549], ["O", 0.5896, 0.4546, 0.9202], ["O", 0.353, 0.5046, 0.5287], ["Al", 0.8388, 0.0791, 0.371], ["O", 0.8858, 0.797, 0.6979], ["O", 0.0482, 0.4029, 0.9806], ["O", 0.5927, 0.5418, 0.4236], ["O", 0.3976, 0.1941, 0.1881], ["O", 0.429, 0.6299, 0.9593], ["O", 0.7639, 0.1517, 0.2524], ["Al", 0.8605, 0.475, 0.6513], ["O", 0.4615, 0.9546, 0.219], ["O", 0.7757, 0.0963, 0.7637], ["O", 0.8413, 0.15, 0.5069], ["Al", 0.1453, 0.9102, 0.1845], ["Al", 0.0629, 0.3652, 0.7192], ["O", 0.3747, 0.0214, 0.9868], ["O", 0.0984, 0.2213, 0.0931], ["Al", 0.5001, 0.7439, 0.8842], ["O", 0.6499, 0.7709, 0.2687], ["O", 0.2358, 0.6167, 0.2006], ["O", 0.868, 0.1367, 0.0238], ["O", 0.8524, 0.6907, 0.2754], ["Sc", 0.9469, 0.8514, 0.9995], ["Al", 0.7633, 0.2198, 0.6527], ["Al", 0.7834, 0.0588, 0.1253], ["O", 0.6139, 0.7132, 0.7931], ["Al", 0.9672, 0.529, 0.9196], ["Al", 0.4806, 0.5897, 0.1004], ["Al", 0.1241, 0.6399, 0.0867], ["Al", 0.8037, 0.3049, 0.2208], ["O", 0.3698, 0.4359, 0.3085], ["O", 0.1166, 0.1628, 0.4808], ["O", 0.8271, 0.9113, 0.1394], ["Sc", 0.0916, 0.1719, 0.2869], ["Al", 0.7894, 0.8311, 0.2624], ["O", 0.5331, 0.2335, 0.977], ["O", 0.7423, 0.7269, 0.5053], ["Al", 0.8574, 0.9508, 0.7431], ["O", 0.9903, 0.029, 0.656], ["O", 0.7133, 0.9331, 0.6299], ["O", 0.9642, 0.4722, 0.7713], ["O", 0.612, 0.1615, 0.602], ["O", 0.3796, 0.7857, 0.3792], ["Al", 0.37, 0.0691, 0.2797], ["Sc", 0.3124, 0.3918, 0.6821], ["O", 0.7484, 0.3343, 0.0772], ["O", 0.9571, 0.2691, 0.6639], ["O", 0.1762, 0.6154, 0.9502], ["Al", 0.6449, 0.9389, 0.9369], ["O", 0.7761, 0.8709, 0.8924], ["O", 0.0832, 0.1576, 0.8846], ["Al", 0.4142, 0.8683, 0.5206], ["Sc", 0.2626, 0.0904, 0.5592], ["Sc", 0.3747, 0.969, 0.8008], ["O", 0.277, 0.8432, 0.1247], ["O", 0.5373, 0.8418, 0.9989], ["O", 0.5529, 0.8915, 0.4431], ["O", 0.3113, 0.2822, 0.002], ["O", 0.3104, 0.5735, 0.7438], ["O", 0.1884, 0.3364, 0.8008]]}, "structure_after_r2scan": {"lattice_angstrom": [[11.49, 0.145, -0.06], [0.145, 11.271, -0.048], [-0.06, -0.048, 11.466]], "sites_fractional": [["O", 0.6653, 0.054, 0.0301], ["O", 0.9789, 0.0549, 0.3119], ["O", 0.4415, 0.9813, 0.6332], ["O", 0.7816, 0.9329, 0.3789], ["Al", 0.5908, 0.0173, 0.675], ["Sc", 0.022, 0.6778, 0.2926], ["Al", 0.5105, 0.8262, 0.3029], ["Al", 0.7039, 0.4723, 0.0226], ["O", 0.4464, 0.7193, 0.1828], ["O", 0.0542, 0.7722, 0.1369], ["Al", 0.5813, 0.4082, 0.7739], ["Sc", 0.7129, 0.2041, 0.9307], ["Sc", 0.7027, 0.596, 0.2933], ["O", 0.7614, 0.3631, 0.5714], ["O", 0.9451, 0.5619, 0.5561], ["O", 0.8114, 0.5366, 0.9456], ["O", 0.4459, 0.7329, 0.5966], ["Al", 0.3009, 0.7507, 0.2495], ["Al", 0.1468, 0.8147, 0.4755], ["Al", 0.1612, 0.2841, 0.945], ["O", 0.1899, 0.6862, 0.5594], ["Al", 0.4573, 0.3684, 0.9556], ["Al", 0.9833, 0.1665, 0.5652], ["Al", 0.2287, 0.4962, 0.3014], ["O", 0.5495, 0.4871, 0.6498], ["Al", 0.6749, 0.3954, 0.451], ["Al", 0.4148, 0.8915, 0.0808], ["Al", 0.3311, 0.6368, 0.6069], ["O", 0.2533, 0.9149, 0.5215], ["O", 0.7464, 0.4084, 0.3174], ["O", 0.5396, 0.3211, 0.4459], ["O", 0.7686, 0.5756, 0.6908], ["O", 0.9583, 0.3113, 0.2396], ["Al", 0.0192, 0.117, 0.0173], ["O", 0.1944, 0.3707, 0.2162], ["Sc", 0.8005, 0.6924, 0.8226], ["O", 0.0587, 0.9811, 0.0747], ["O", 0.4257, 0.4455, 0.0911], ["Al", 0.3443, 0.3439, 0.1736], ["Sc", 0.6142, 0.6401, 0.6222], ["O", 0.9851, 0.9471, 0.8523], ["O", 0.361, 0.7996, 0.8381], ["O", 0.1133, 0.5443, 0.3843], ["Al", 0.4588, 0.459, 0.4336], ["Al", 0.8887, 0.7132, 0.5621], ["Al", 0.6951, 0.8714, 0.4895], ["Al", 0.0521, 0.3805, 0.1388], ["O", 0.2264, 0.0407, 0.7363], ["Al", 0.0982, 0.559, 0.534], ["O", 0.3969, 0.1028, 0.4244], ["O", 0.1499, 0.4389, 0.6109], ["O", 0.6957, 0.3015, 0.7777], ["O", 0.2173, 0.044, 0.2562], ["O", 0.5564, 0.9976, 0.8216], ["O", 0.4376, 0.3591, 0.8049], ["O", 0.9577, 0.6887, 0.9273], ["O", 0.9977, 0.7704, 0.4657], ["O", 0.3578, 0.2388, 0.5991], ["Al", 0.0796, 0.0421, 0.7813], ["O", 0.1607, 0.8118, 0.3193], ["Al", 0.4799, 0.1979, 0.5163], ["Al", 0.4155, 0.1584, 0.0366], ["Al", 0.3014, 0.6537, 0.8738], ["O", 0.6336, 0.5617, 0.1321], ["O", 0.0297, 0.5417, 0.1541], ["O", 0.59, 0.4524, 0.9238], ["O", 0.3497, 0.5061, 0.5246], ["Al", 0.8421, 0.0752, 0.3719], ["O", 0.8845, 0.793, 0.6942], ["O", 0.0522, 0.405, 0.9818], ["O", 0.5935, 0.5386, 0.4274], ["O", 0.3999, 0.1941, 0.1899], ["O", 0.4348, 0.6299, 0.9568], ["O", 0.7698, 0.15, 0.2507], ["Al", 0.8656, 0.4581, 0.6493], ["O", 0.4605, 0.9549, 0.2186], ["O", 0.781, 0.0973, 0.7624], ["O", 0.8398, 0.1504, 0.5068], ["Al", 0.1429, 0.9139, 0.1857], ["Al", 0.0709, 0.3773, 0.7223], ["O", 0.3783, 0.018, 0.989], ["O", 0.101, 0.2231, 0.0928], ["Al", 0.5041, 0.7425, 0.8814], ["O", 0.6484, 0.7703, 0.27], ["O", 0.2365, 0.6173, 0.2047], ["O", 0.8688, 0.1342, 0.0225], ["O", 0.852, 0.687, 0.2751], ["Sc", 0.9487, 0.8522, 0.9973], ["Al", 0.7468, 0.213, 0.6506], ["Al", 0.786, 0.0571, 0.1226], ["O", 0.6176, 0.7144, 0.7907], ["Al", 0.9638, 0.5276, 0.9242], ["Al", 0.4828, 0.591, 0.0993], ["Al", 0.1273, 0.6403, 0.0874], ["Al", 0.8072, 0.303, 0.2182], ["O", 0.3737, 0.4371, 0.3079], ["O", 0.1134, 0.1716, 0.4814], ["O", 0.8273, 0.9073, 0.1391], ["Sc", 0.0901, 0.1733, 0.2935], ["Al", 0.7864, 0.8289, 0.26], ["O", 0.5339, 0.2313, 0.9812], ["O", 0.7433, 0.722, 0.5016], ["Al", 0.8555, 0.948, 0.7469], ["O", 0.9937, 0.0411, 0.6542], ["O", 0.7086, 0.9297, 0.6288], ["O", 0.9665, 0.4795, 0.7759], ["O", 0.6046, 0.1544, 0.6008], ["O", 0.381, 0.7839, 0.3773], ["Al", 0.3674, 0.0705, 0.2789], ["Sc", 0.3165, 0.3945, 0.6837], ["O", 0.7506, 0.3335, 0.0765], ["O", 0.9604, 0.2974, 0.6508], ["O", 0.1854, 0.622, 0.9544], ["Al", 0.6452, 0.9372, 0.9339], ["O", 0.7786, 0.8726, 0.8867], ["O", 0.0814, 0.1589, 0.8848], ["Al", 0.4111, 0.8669, 0.5186], ["Sc", 0.2586, 0.0926, 0.5612], ["Sc", 0.3734, 0.9728, 0.8041], ["O", 0.2741, 0.8467, 0.1254], ["O", 0.5421, 0.8399, 0.9971], ["O", 0.5505, 0.8911, 0.4445], ["O", 0.3126, 0.2819, 0.0047], ["O", 0.3123, 0.5771, 0.7442], ["O", 0.193, 0.3347, 0.8022]]}, "run_times": ["r²SCAN and HSE06 on the channel's crystal in our DFT code (8 atoms): 28 s on 16 vCPUs (AMD EPYC).", "melt and quench of the insulator on the channel with PET-MAD, 10 runs (265 atoms): 677 to 1,438 s each on 16 vCPUs (AMD EPYC, Intel Xeon).", "r²SCAN relaxation of the stack in our DFT code, 10 runs (265 atoms): 158 to 316 s each on 16 vCPUs (AMD EPYC).", "melt, quench and vibrations of the glass with PET-MAD, on its energy's gradient, 6 runs (125 atoms): 2,497 to 2,616 s each on 4 vCPUs (Intel Xeon).", "r²SCAN relaxation of the glass in our DFT code, 6 runs (125 atoms): 159 to 371 s each on 16 vCPUs (Intel Xeon).", "levels of the glass in our DFT code, once with HSE06 and twice with dielectric-dependent PBE0, 6 runs (125 atoms): 276 to 1,041 s each on 16 vCPUs (Intel Xeon)."]}